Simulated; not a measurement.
{"formula": "C8H24MnN2Se10Sn4", "space_group": "I-4", "property": "surface energy and band edges", "of": {"face": "(1 1 0)", "terminations": ["half a plane of H, with H at 0.56 Å, CH at 0.80 Å, H at 1.15 Å, H (out of HSe) at 1.32 Å, CHSe at 1.56 Å, MnN at 1.99 Å, CH (out of CHSe) at 2.41 Å and HSe at 2.70 Å beneath it as cut", "Se (out of CHSe), with Se (out of HSe) at 1.19 Å, SnH at 2.06 Å, half a plane of H at 2.42 Å and H at 2.60 Å beneath it as cut"]}, "method": {"name": "r²SCAN+rVV10 on a slab", "program": "dft"}, "notes": ["The cut isn't flat, but goes round some atoms.", "The cut breaks 1.9 Mn–Se (2.53 Å) bonds per nm², for the two new faces together.", "The slab's two sides differ, so its energy and stress are their means, and any pair of numbers is in the order of the terminations.", "The slab is bare and stoichiometric. A learned potential (PET-OMat) chose its cut.", "The values leave out spin–orbit coupling.", "The remaining notes are on the crystal's structure and ground state.", "Without a U, the gap in r²SCAN+rVV10 of a compound with moments on an open d shell can be several times too narrow.", "r²SCAN+rVV10 can choose the wrong magnetic order, or give one to a crystal that really has none."], "caution": "Some of these results are doubtful; see the notes after them.", "values": {"mean_surface_energy_J_per_m2": null, "ionisation_energy_eV": null, "electron_affinity_eV": null}, "structure": {"cell": {"a": 9.835, "c": 15.335}, "sites": [["N", "2a", 0, 0, 0], ["N", "2c", 0, 0.5, 0.25], ["H", "8g", 0.0284, 0.149, 0.0961], ["H", "8g", 0.0512, 0.3611, 0.1517], ["H", "8g", 0.0585, 0.7046, 0.2355], ["H", "8g", 0.0699, 0.1353, 0.9028], ["H", "8g", 0.0908, 0.3752, 0.3453], ["H", "8g", 0.095, 0.8087, 0.0143], ["Mn", "2b", 0, 0, 0.5], ["Sn", "8g", 0.0829, 0.3117, 0.6567], ["C", "8g", 0.0361, 0.6182, 0.1934], ["C", "8g", 0.0549, 0.8887, 0.0562], ["Se", "4f", 0, 0.5, 0.5547], ["Se", "8g", 0.1101, 0.7832, 0.7485], ["Se", "8g", 0.1293, 0.8069, 0.4292]], "relaxed_in": "r²SCAN+rVV10", "starting_structure": "a measured one from the Crystallography Open Database", "slab": {"atoms": 196, "thickness_A": 27.8, "surface_cell": {"a": 10.35, "b": 10.35, "gamma": 84.4}}}, "ground_state": {"method": "r²SCAN+rVV10", "program": "dft", "energy_above_hull_meV_per_atom": 66, "magnetic_order": "antiferromagnetic"}, "notes_on_the_results": {"notes": ["As cut, the slab seems to have an electric field inside, from a polar cut or from charge that passes between its sides, and it wasn't relaxed. Another termination of this face needn't have one. Such a field tilts a slab's levels, and makes its energy depend on its thickness. So its figures are unreliable, and none is given as a value.", "The remaining notes are on the crystal's structure and ground state.", "The spins lie 9.8 Å or more apart and hardly couple, so they would be paramagnetic at all but the lowest temperatures."], "on_the_method": {"known_error": "None applies, since it gives no value."}}, "run_times": {"this_property": ["The learned potential PET-OMat, first guess at the structure, which DFT may not use (98 atoms): 27 s on 4 vCPUs (Intel Xeon).", "The learned potential PET-OMat, screening and relaxations of candidate slabs, 7 runs: from 9 s (at most 96 atoms) to 20 min (at most 200 atoms, 1 face) on 16 vCPUs, summing to 66 min.", "r²SCAN+rVV10 single point, 18 runs (spin-polarised): from 23 s (98 atoms, 2×2×2 k-mesh) to 8.9 min (98 atoms, 168 k-points) on 16 vCPUs, summing to 77 min.", "r²SCAN+rVV10 single point, 5 runs (spin-polarised, cell with vacuum): from 8.5 min to 26 min (both of those: 294 atoms, 16 k-points) on 32 vCPUs, summing to 77 min.", "r²SCAN+rVV10 relaxation in a fixed cell, 4 runs (spin-polarised, cell with vacuum): from 2.5 min (98 atoms, 4 k-points, 6 steps) to 10 min (196 atoms, 4 k-points, 13 steps) on 16 vCPUs (AMD EPYC), summing to 29 min.", "r²SCAN+rVV10 relaxation in a fixed cell (294 atoms, 9 k-points, spin-polarised, cell with vacuum, 17 steps): 22 min on 32 vCPUs (AMD EPYC).", "r²SCAN+rVV10 single point with band energies, 2 runs (spin-polarised): 29 s (98 atoms, 8 k-points, bands at 1 k-point) and 16 min (196 atoms, 9 k-points, bands at 14 k-points, cell with vacuum) on 16 vCPUs.", "r²SCAN+rVV10 single point with band energies (294 atoms, 16 k-points, bands at 14 k-points, spin-polarised, cell with vacuum): 23 min on 32 vCPUs (Intel Xeon).", "HSE06 single point (98 atoms, 4 k-points, spin-polarised): 56 s on 32 vCPUs (AMD EPYC).", "HSE06 single point, out of memory (196 atoms, 4 k-points, spin-polarised, cell with vacuum): 30 s on 16 vCPUs (AMD EPYC).", "Together these used 116 vCPU-hours.", "These runs were for 6 cuts of its faces together."]}}